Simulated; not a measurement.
{"formula": "TlPbCu2F8", "space_group": "I-4", "property": "relaxed structure and formation energy", "method": {"name": "r²SCAN", "program": "dft", "known_error": "On oxides and halides in our tests, it missed measured formation enthalpies by 0.07 eV per atom and volumes by 1% on average. Its competing phases and elements may have used any of our builds. Put on one zero, their energies agreed within 0.13 meV per atom in nine of ten, but about one magnetic run in fifty ended in another state."}, "notes": ["A learned potential took the relaxation's first steps, and DFT finished it. No distortion of lower symmetry was looked for, except any that an order of spins or orbitals brings, so the crystal may be unstable against one.", "The values with spin–orbit coupling rest on a further run, with no atom moved and the spins started along c. All the others leave it out. In our tests on four compounds of Pb, formation energies lay 0.12 eV per atom below measured enthalpies on average without the coupling, and 0.03 below with it.", "The hull is built from a list of measured and predicted phases of these elements, in the same method. Most of those were relaxed by a learned potential and then loosely by DFT, which in a few left the potential's cell as it was.", "In our tests the cohesive energies of 22 transition metals missed by 0.4 eV per atom on average, and a compound carries its elements' errors in proportion.", "Without spin–orbit coupling, which lowers free atoms of Tl, Pb, Bi and Po, the cohesive energy is too high.", "A label such as Cu1 counts that element's sites, in the structure's order.", "The formation energy is relative to hcp Tl, fcc Pb, fcc Cu and F₂ molecules.", "Our list of phases has no other structure of this formula, so none was compared.", "Without a U, r²SCAN can turn an insulating oxide or halide with moments into a metal.", "r²SCAN can give a metal moments that are too large, or that the real one lacks, and can choose the wrong order."], "caution": "Some of these results are doubtful; see the notes after them.", "values": {"formation_energy_eV_per_atom": -1.956, "energy_above_hull_meV_per_atom": 119, "cohesive_energy_eV_per_atom": 3.6, "band_gap_eV": 0.0, "states_at_fermi_level_per_eV_per_atom": 0.24, "unenhanced_sommerfeld_coefficient_mJ_per_K2_per_mol_of_atoms": 0.56, "density_g_per_cm3": 6.82, "volume_Å3_per_atom": 14.02, "magnetic_order": "ferromagnetic", "kind_of_order_is_decided_in_this_method": true, "net_moment_μB_per_formula_unit": 1.0, "formation_energy_with_spin_orbit_eV_per_atom": -1.911, "band_gap_with_spin_orbit_eV": 0.0, "states_at_fermi_level_with_spin_orbit_per_eV_per_atom": 0.24, "dimensions_of_bonding": 3, "is_polar": false, "nearest_neighbours_Å": {"Cu–F": 1.94, "Tl–F": 2.29, "Pb–F": 2.47}, "neighbours": {"Tl": "8 F (4 at 2.29 and 4 at 2.38 Å) [TlF₈ triangular dodecahedron]", "Pb": "8 F (4 at 2.47 and 4 at 2.58 Å) [PbF₈ triangular dodecahedron]", "Cu1": "4 F at 1.95 Å [CuF₄, with angles of 96 and 142°]", "Cu2": "4 F at 1.94 Å [CuF₄, with angles of 99 and 134°]", "F1": "1 Cu at 1.94 Å, 1 Tl at 2.38 Å and 1 Pb at 2.47 Å", "F2": "1 Cu at 1.95 Å, 1 Tl at 2.29 Å (Cu–F–Tl 137°) and 1 Pb at 2.58 Å"}, "shortest_distances_of_other_pairs_Å": {"Tl–Pb": 3.89, "Tl–Cu": 3.89, "Pb–Cu": 3.89, "Cu–Cu": 3.89}, "lowest_mixture_of_other_formulas": [{"formula": "CuF2", "space_group": "P2_1/c", "share_of_atoms": 0.333, "formation_energy_eV_per_atom": -1.833, "structure_is_from": "the Materials Project"}, {"formula": "Tl3Pb4F17", "space_group": "P1", "share_of_atoms": 0.333, "formation_energy_eV_per_atom": -2.325, "structure_is_by_analogy": true}, {"formula": "TlCuF3", "space_group": "I4/mcm", "share_of_atoms": 0.208, "formation_energy_eV_per_atom": -1.91, "structure_is_from": "our own calculations"}, {"formula": "Pb2CuF6", "space_group": "P2_1/c", "share_of_atoms": 0.125, "formation_energy_eV_per_atom": -2.333, "structure_is_from": "our own calculations"}], "energy_above_that_mixture_meV_per_atom": 119}, "structure": {"cell": {"a": 5.571, "c": 10.843}, "sites": [["Tl", "2a", 0, 0, 0], ["Pb", "2c", 0, 0.5, 0.25], ["Cu", "2b", 0, 0, 0.5], ["Cu", "2d", 0, 0.5, 0.75], ["F", "8g", 0.1312, 0.2066, 0.8197], ["F", "8g", 0.17, 0.7167, 0.4414]], "relaxed_in": "r²SCAN", "before_relaxation": {"source": "a calculated one from the Alexandria database", "space_group": "I-4", "cell": {"a": 5.61, "c": 11.159}, "sites": [["Tl", "2a", 0, 0, 0], ["Pb", "2c", 0, 0.5, 0.25], ["Cu", "2b", 0, 0, 0.5], ["Cu", "2d", 0, 0.5, 0.75], ["F", "8g", 0.1375, 0.2089, 0.8232], ["F", "8g", 0.172, 0.7173, 0.4383]]}}, "notes_on_the_results": {"notes": ["The states at the Fermi level are averaged over about 0.1 eV. Its bands overlap so little that this average may be what gives it most of them, so they and the Sommerfeld coefficient are only rough.", "Through its 8 F, Tl shares edges with 4 Pb, and corners with 8 Cu. Through its 8 F, Pb shares edges with 4 Tl, and corners with 8 Cu. Through its 4 F, each Cu shares corners with 4 Tl and 4 Pb.", "The Cu ions lie on a symmetry axis and, by a rough count from the net moment, may have their d level partly filled, and no run started from a Jahn–Teller distortion that alternates from ion to ion. So r²SCAN could have missed a gap that needs such a distortion, or an order of the orbitals or charges.", "Any gap is under 0.05 eV, as the valence and conduction bands touch or nearly do.", "With spin–orbit coupling it has no gap, as the valence and conduction bands, of both spins together, touch. Without it there is none, as they touch."]}, "run_times": {"relaxation_and_ground_state": ["The learned potential PET-MAD, first guess at the structure, which DFT may not use (12 atoms): 19 s on 4 vCPUs (AMD EPYC).", "r²SCAN single point, 5 runs (12 atoms): from 13 s (144 k-points, light settings) to 33 s (6×6×6 k-mesh, spin-polarised, light settings) on 4 vCPUs (Intel Xeon), summing to 2.2 min.", "r²SCAN single point, 9 runs (spin-polarised): from 15 s (12 atoms, 432 k-points, light settings) to 3.2 min (48 atoms, 108 k-points, light settings) on 16 vCPUs, summing to 10 min.", "r²SCAN relaxation (12 atoms, 245 k-points, spin-polarised, 7 steps): 68 s on 16 vCPUs (Intel Xeon).", "r²SCAN single point with band energies, 4 runs (12 atoms, 600 k-points, spin-polarised): from 31 s (bands at 21 k-points) to 1.8 min (bands at 661 k-points) on 16 vCPUs (Intel Xeon), summing to 4.6 min.", "r²SCAN single point with density of states (12 atoms, 128 k-points, 1,024-point k-mesh for the density of states, spin-polarised): 52 s on 16 vCPUs (Intel Xeon).", "r²SCAN+SOC single point with density of states (12 atoms, 128 k-points, 1,024-point k-mesh for the density of states): 6.0 min on 16 vCPUs (Intel Xeon).", "r²SCAN+SOC single point with band energies (12 atoms, 128 k-points, bands at 18 k-points): 34 s on 16 vCPUs (Intel Xeon).", "Together these used 6.5 vCPU-hours."]}}